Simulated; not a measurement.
{"formula": "BaIn2Se4", "space_group": "Fddd", "property": "relaxed structure and formation energy", "method": {"name": "r²SCAN+rVV10", "program": "dft"}, "notes": ["A learned potential took the relaxation's first steps, and DFT finished it. No distortion of lower symmetry was looked for, except any that an order of spins or orbitals brings, so the crystal may be unstable against one.", "The hull is built from a list of measured and predicted phases of these elements, in the same method. Most of those were relaxed by a learned potential and then loosely by DFT, which in a few left the potential's cell as it was.", "A label such as Ba1 counts that element's sites, in the structure's order.", "The formation energy is relative to bcc Ba, fcc In and trigonal Se.", "The gap in r²SCAN+rVV10 is typically 20 to 30% too narrow, by our tests."], "values": {"formation_energy_eV_per_atom": -1.252, "energy_above_hull_meV_per_atom": 0, "cohesive_energy_eV_per_atom": 3.87, "band_gap_eV": 2.22, "gap_is_direct": true, "least_direct_gap_eV": 2.22, "density_g_per_cm3": 5.19, "volume_Å3_per_atom": 31.23, "magnetic_order": "none", "dimensions_of_bonding": 3, "is_polar": false, "nearest_neighbours_Å": {"In–Se": 2.55, "Ba–Se": 3.34}, "neighbours": {"Ba1, Ba2 and Ba3": "8 Se at 3.34 to 3.42 Å", "In1 and In2": "4 Se at 2.55 to 2.63 Å [InSe₄, with angles of 98 to 124°]", "Se1 and Se2": "2 In at 2.61 to 2.62 Å (81 to 82° apart) and 2 Ba at 3.38 to 3.42 Å", "Se3 and Se4": "2 In at 2.55 to 2.63 Å (108° apart) and 2 Ba at 3.34 to 3.35 Å"}, "shortest_distances_of_other_pairs_Å": {"In–In": 3.4}, "lowest_mixture_of_other_formulas": [{"formula": "Ba2In2Se5", "space_group": "Pbca", "share_of_atoms": 0.643, "formation_energy_eV_per_atom": -1.519, "structure_is_from": "the Materials Project"}, {"formula": "In2Se3", "space_group": "I4_1/amd", "share_of_atoms": 0.357, "formation_energy_eV_per_atom": -0.674, "structure_is_by_analogy": true}], "energy_above_that_mixture_meV_per_atom": -35}, "measured": ["Measured: band gap 2.62 eV (single crystal, 11 K, optical energy gap)."], "structure": {"origin_choice": 2, "cell": {"a": 13.639, "b": 22.529, "c": 22.768}, "sites": [["Ba", "8a", 0.125, 0.125, 0.125], ["Ba", "8b", 0.125, 0.125, 0.625], ["Ba", "16g", 0.125, 0.125, 0.3726], ["In", "32h", 0.0868, 0.3043, 0.2498], ["In", "32h", 0.1245, 0.2613, 0.7507], ["Se", "32h", 0.001, 0.25, 0.3372], ["Se", "32h", 0.0014, 0.2504, 0.6633], ["Se", "32h", 0.0043, 0.0927, 0.2488], ["Se", "32h", 0.0166, 0.0853, 0.7512]], "relaxed_in": "r²SCAN+rVV10", "before_relaxation": {"source": "a calculated one from the Materials Project", "space_group": "Fddd", "origin_choice": 2, "cell": {"a": 13.809, "b": 22.972, "c": 23.332}, "sites": [["Ba", "8a", 0.125, 0.125, 0.125], ["Ba", "8b", 0.125, 0.125, 0.625], ["Ba", "16g", 0.125, 0.125, 0.3728], ["In", "32h", 0.0866, 0.3044, 0.2499], ["In", "32h", 0.1246, 0.262, 0.7507], ["Se", "32h", 0.0009, 0.2501, 0.3359], ["Se", "32h", 0.0015, 0.2502, 0.6645], ["Se", "32h", 0.0041, 0.0935, 0.249], ["Se", "32h", 0.0178, 0.0842, 0.7514]]}}, "notes_on_the_results": {"notes": ["Through its 8 Se, each Ba shares edges with 2 Ba and 4 In, and corners with 4 Ba and 8 In. Through its 4 Se, each In shares edges with 2 Ba and 1 In, and corners with 4 Ba and 2 In (In–Se–In 108°).", "Another structure of this formula, one built by analogy with a form of BaGa₂Se₄, in space group Cccm, lies 8 meV per atom above the crystal.", "The relaxed crystal is itself among the listed phases, one from the Materials Project, and the Materials Project or the COD lists a sample in its space group.", "No moments survive from a start with parallel spins.", "The band gap is direct, at Γ."], "on_the_method": {"known_error": "On compounds with a large volume per atom in our tests, it missed measured formation enthalpies by 0.06 eV per atom and volumes by 1.7% on average. Its competing phases and elements may have used any of our builds. Put on one zero, their energies agreed within 0.13 meV per atom in nine of ten, but about one magnetic run in fifty ended in another state."}}, "run_times": {"relaxation_and_ground_state": ["The learned potential PET-MAD, first guess at the structure, which DFT may not use (56 atoms): 10 s on 4 vCPUs (AMD EPYC).", "r²SCAN+rVV10 single point, 2 runs (56 atoms): 26 s (3×3×3 k-mesh) and 33 s (9 k-points, spin-polarised) on 16 vCPUs (AMD EPYC).", "r²SCAN+rVV10 relaxation (56 atoms, 9 k-points, 5 steps): 26 s on 16 vCPUs (AMD EPYC).", "r²SCAN+rVV10 single point with band energies, 2 runs (56 atoms, 9 k-points): 21 s (bands at 4 k-points) and 32 s (bands at 12 k-points) on 16 vCPUs (AMD EPYC).", "Together these used 37 vCPU-minutes."]}}